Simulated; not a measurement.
{"material": "amorphous SiO₂/largely crystalline HfO₂ with an oxide layer of 75% P and 25% Ba", "family": "dipole layers between amorphous silica and largely crystalline hafnia", "design": {"dopant": "P", "codopant": "Ba", "share": 25}, "added_cations_1e14_per_cm2": {"Ba": 1.81, "P": 5.44}, "method": "Learned potentials made this structure. NEP89 quenched the two films, and PET-MAD relaxed them, and then, with every mass set to 25 u, melted the middle of the stack at 5000 K, held it at 3200 K for 4.5 ps, cooled it to 1400 K in 9 ps and then to 100 K, and relaxed it. r²SCAN at 500 eV (PAW, Γ point, dipole correction) then relaxed it for up to 12 steps, towards 0.12 eV/Å. Atoms tagged 0 stayed where the potentials put them, and those tagged 2 moved as one body. The undoped stacks' and crystalline oxides' values were calculated beforehand in the DFT code, with the same PAW files. A threshold shift is the vacuum step of a blank, which is the same stack with a layer of HfO₂, less this stack's. In trials with P alone, no chain of bonds joined the silica to the hafnia in 3 of 16 cells. The shift of such a cell is that of two separate faces with the oxide between them, and not of a bonded gate stack.", "check_against_measurements": "This method missed its check: for six elements, differences between mean shifts were 0.32 V off, where 0.25 was allowed and predicting no change gives 0.44. That supports a large change's direction, and not its size. The other quantities are unchecked. No measured shift was compared for Ba. No measured shift was compared for P.", "limits": "There is no silicon channel, gate metal or fixed charge, and the layer was put at the interface by hand. The potentials have no explicit long-range electrostatics. PET-MAD's energies favour large dipoles more than r²SCAN's do, so it probably exaggerates differences between layers. The slab's free faces can set its gap. The melt's height is fixed by an assumed volume for each oxide, which the added thickness mostly repeats.", "note": "This is one small glass. Its step scatters from glass to glass by 0.6 to 1.2 V, depending on the layer, so only the mean of many is a prediction. A state's shares are as the DFT code divides it among the atoms, and another division would give other shares.", "zero_of_the_shifts": "The blank only adds HfO₂ to HfO₂, which should shift nothing, yet its vacuum step lies 0.26 ± 0.05 V from that of the stack with no layer, for an unknown cause. So the zero of these shifts is unsure by about that much, and those from the blank were mostly more negative than the measured ones.", "threshold_shift_of_all_cells_V": {"mean": -0.817, "standard_error": 0.097, "cells": 127, "mean_from_the_stack_with_no_layer": -0.553}, "r2SCAN": {"vacuum_step_hafnia_less_silica_eV": -0.756, "slab_gap_eV": 3.938, "highest_filled_state_shares": {"Si": 0.04, "O": 0.95, "Hf": 0.0, "P": 0.0, "Ba": 0.01}, "lowest_empty_state_shares": {"Si": 0.0, "O": 0.42, "Hf": 0.58, "P": 0.0, "Ba": 0.0}, "threshold_shift_V": -1.219, "largest_force_left_eV_per_angstrom": 1.034, "dopants": {"Ba": {"effective_coordination_number": 4.97, "oxygen_bond_angstrom": 2.703, "share_of_its_oxygens_on_Si": 0.5, "share_of_its_oxygens_on_Hf": 0.17}, "P": {"effective_coordination_number": 3.87, "oxygen_bond_angstrom": 1.536, "share_of_its_oxygens_on_Si": 0.21, "share_of_its_oxygens_on_Hf": 0.58}}, "Si_O_Si_bridges": 45, "oxygens_on_one_Si": 7, "O_O_bonds": 0}, "structure_from_the_learned_potentials": {"cell_angstrom": [10.5, 10.5, 30.0], "elements": "Si Si O O O Si O Si Si O O Si O O Si O O O O O O Si O O Si Si Si Si O O O Si O O O O Si O Si O O O O O Si O O O Si O O Si O Si O O Si O O O Si O Si O O O O O Si O Si O O O O Hf O Hf O Hf O O Hf O Hf Hf O O Hf O O O Hf O Hf O Hf O O O Hf O Hf O Hf Hf O Hf O O O O O O O O O O O O Hf O O O O Hf Hf O O Hf O O O Hf Hf Hf O Hf O O Hf O O O P O P O O Ba O O O P O O O Ba P O O O O O P O P O O", "tags": "0110110001000111101101101011110110011101111111001001001110100000110001002121111122221222211212122111112211122121112121212212121212222122211122111111111111111111111111111", "positions_angstrom": [[5.265, 9.789, 6.072], [7.502, 5.752, 9.066], [3.868, 5.503, 13.717], [4.364, 3.748, 6.477], [8.459, 5.084, 10.188], [0.376, 4.147, 12.937], [2.082, 4.79, 7.128], [4.171, 7.804, 8.086], [0.012, 1.104, 6.799], [3.306, 9.566, 11.71], [4.382, 6.175, 7.805], [0.307, 8.926, 5.808], [2.952, 1.602, 7.282], [8.358, 10.478, 14.281], [9.651, 7.734, 11.061], [7.916, 10.131, 11.771], [6.076, 5.666, 12.002], [5.263, 8.869, 7.45], [0.917, 2.746, 13.55], [0.097, 8.566, 12.066], [6.665, 4.502, 8.598], [3.992, 8.188, 11.215], [1.782, 2.926, 9.019], [0.81, 10.486, 5.911], [0.837, 8.795, 13.547], [8.231, 9.89, 6.045], [2.663, 6.373, 13.125], [6.652, 7.038, 11.419], [1.367, 5.388, 13.098], [1.773, 1.297, 11.659], [0.596, 0.721, 8.297], [5.514, 5.226, 13.497], [8.692, 4.894, 16.078], [3.448, 6.298, 5.436], [4.139, 8.991, 5.146], [8.206, 7.39, 11.753], [3.184, 0.621, 11.27], [7.817, 1.957, 8.985], [2.056, 1.378, 8.615], [3.193, 6.869, 11.641], [9.25, 8.45, 9.617], [2.118, 7.8, 13.714], [6.61, 6.91, 9.773], [5.211, 3.542, 13.204], [10.062, 4.936, 10.151], [4.547, 1.336, 11.836], [1.498, 8.148, 5.017], [10.365, 4.466, 8.604], [0.715, 1.269, 12.897], [6.758, 9.815, 5.386], [2.825, 8.132, 7.227], [6.643, 2.973, 9.192], [8.307, 6.558, 7.897], [2.994, 7.885, 5.62], [4.021, 8.224, 9.598], [3.064, 0.62, 9.638], [5.742, 2.441, 12.183], [8.932, 0.849, 6.436], [0.042, 6.449, 10.553], [9.318, 9.075, 5.118], [3.603, 5.219, 6.697], [0.397, 2.699, 6.689], [4.455, 2.186, 7.084], [5.073, 0.924, 6.247], [6.234, 3.016, 10.781], [0.058, 3.958, 11.341], [5.297, 2.321, 8.483], [10.45, 8.149, 7.226], [1.056, 3.74, 7.798], [5.569, 8.247, 11.661], [9.045, 8.014, 8.056], [8.076, 9.159, 7.478], [2.026, 5.685, 24.924], [1.631, 0.01, 18.664], [9.022, 5.685, 24.92], [8.482, 8.553, 15.31], [7.039, 4.683, 14.247], [3.398, 1.395, 21.078], [8.968, 8.718, 17.162], [7.057, 0.189, 20.872], [9.015, 2.876, 24.98], [2.021, 0.434, 24.93], [0.273, 1.726, 24.558], [0.277, 0.473, 22.974], [5.811, 3.064, 19.828], [9.029, 9.564, 23.46], [9.027, 0.436, 24.931], [0.272, 3.199, 23.171], [3.774, 6.975, 24.556], [7.06, 9.586, 19.278], [5.249, 6.872, 20.616], [5.524, 8.125, 24.983], [7.26, 5.946, 20.74], [5.52, 0.434, 24.916], [0.396, 6.799, 20.941], [7.282, 0.468, 22.973], [2.025, 4.312, 23.452], [8.994, 4.316, 21.359], [1.896, 4.492, 21.389], [1.333, 1.84, 20.759], [3.72, 5.267, 20.711], [5.457, 9.515, 21.419], [9.019, 4.31, 23.454], [7.26, 5.721, 22.974], [8.73, 8.597, 19.096], [3.947, 8.444, 20.545], [8.087, 1.729, 17.234], [5.517, 4.314, 23.456], [2.026, 2.877, 24.98], [7.677, 6.873, 18.877], [2.024, 8.127, 24.982], [6.942, 7.17, 16.306], [2.269, 9.792, 21.315], [5.552, 1.6, 21.159], [7.278, 8.445, 23.171], [9.514, 0.382, 18.914], [5.519, 5.683, 24.934], [9.016, 10.005, 21.268], [3.762, 0.466, 22.968], [8.864, 7.146, 21.047], [5.525, 9.556, 23.453], [5.517, 2.875, 24.98], [2.534, 7.007, 20.844], [3.775, 8.441, 23.163], [0.224, 8.491, 19.851], [3.769, 1.725, 24.55], [0.165, 3.673, 20.492], [3.771, 3.189, 23.155], [5.641, 4.498, 21.326], [7.273, 6.974, 24.558], [0.277, 8.445, 23.161], [0.278, 5.722, 22.969], [7.267, 3.195, 23.161], [0.486, 10.463, 20.449], [0.277, 6.978, 24.552], [2.026, 9.563, 23.454], [3.778, 5.718, 22.972], [7.327, 5.522, 17.436], [3.961, 0.355, 19.481], [9.451, 4.425, 13.717], [7.27, 1.728, 24.552], [9.029, 8.125, 24.983], [3.583, 0.15, 16.992], [4.408, 7.743, 16.108], [8.768, 1.697, 18.554], [7.034, 1.653, 12.958], [8.219, 0.568, 12.886], [9.587, 1.295, 12.547], [7.624, 1.839, 19.69], [6.745, 10.301, 9.595], [8.626, 6.692, 14.334], [0.273, 5.431, 19.602], [5.096, 2.878, 17.945], [5.694, 7.69, 15.426], [4.175, 5.091, 18.72], [1.145, 10.413, 13.648], [9.769, 2.826, 18.86], [5.764, 1.03, 15.995], [8.436, 5.222, 14.585], [7.133, 4.515, 19.219], [3.394, 8.689, 18.654], [5.597, 4.901, 16.712], [3.223, 3.958, 16.567], [10.35, 8.536, 14.745], [3.082, 10.185, 18.31], [3.767, 3.166, 20.289], [4.374, 4.218, 17.425], [6.376, 9.048, 15.018], [5.816, 6.815, 14.149]]}, "structure_after_r2SCAN": {"cell_angstrom": [10.5, 10.5, 30.0], "elements": "Si Si O O O Si O Si Si O O Si O O Si O O O O O O Si O O Si Si Si Si O O O Si O O O O Si O Si O O O O O Si O O O Si O O Si O Si O O Si O O O Si O Si O O O O O Si O Si O O O O Hf O Hf O Hf O O Hf O Hf Hf O O Hf O O O Hf O Hf O Hf O O O Hf O Hf O Hf Hf O Hf O O O O O O O O O O O O Hf O O O O Hf Hf O O Hf O O O Hf Hf Hf O Hf O O Hf O O O P O P O O Ba O O O P O O O Ba P O O O O O P O P O O", "tags": "0110110001000111101101101011110110011101111111001001001110100000110001002121111122221222211212122111112211122121112121212212121212222122211122111111111111111111111111111", "positions_angstrom": [[5.265, 9.789, 6.072], [7.482, 5.765, 9.054], [3.726, 5.445, 13.675], [4.364, 3.748, 6.477], [8.429, 5.102, 10.181], [0.223, 4.182, 13.004], [2.082, 4.79, 7.128], [4.171, 7.804, 8.086], [0.012, 1.104, 6.799], [3.242, 9.579, 11.717], [4.382, 6.175, 7.805], [0.307, 8.926, 5.808], [2.952, 1.602, 7.282], [8.45, 10.527, 14.266], [9.594, 7.723, 11.084], [7.85, 10.133, 11.799], [5.96, 5.681, 11.911], [5.263, 8.869, 7.45], [0.791, 2.777, 13.589], [-0.019, 8.547, 12.15], [6.665, 4.502, 8.598], [3.921, 8.202, 11.21], [1.786, 2.927, 9.014], [0.81, 10.486, 5.911], [0.751, 8.811, 13.613], [8.231, 9.89, 6.045], [2.541, 6.382, 13.127], [6.577, 7.056, 11.374], [1.212, 5.436, 13.118], [1.785, 1.353, 11.722], [0.596, 0.721, 8.297], [5.372, 5.24, 13.397], [8.324, 4.919, 16.162], [3.448, 6.298, 5.436], [4.139, 8.991, 5.146], [8.133, 7.372, 11.745], [3.166, 0.641, 11.29], [7.834, 1.967, 8.933], [2.056, 1.378, 8.615], [3.105, 6.898, 11.655], [9.23, 8.448, 9.626], [2.032, 7.814, 13.732], [6.578, 6.935, 9.726], [5.142, 3.554, 13.108], [10.029, 4.938, 10.158], [4.567, 1.308, 11.81], [1.498, 8.148, 5.017], [10.365, 4.466, 8.604], [0.66, 1.306, 12.905], [6.758, 9.815, 5.386], [2.825, 8.132, 7.227], [6.655, 2.969, 9.172], [8.307, 6.558, 7.897], [2.994, 7.885, 5.62], [3.95, 8.222, 9.589], [3.036, 0.632, 9.662], [5.749, 2.43, 12.166], [8.932, 0.849, 6.436], [0.002, 6.453, 10.565], [9.318, 9.075, 5.118], [3.603, 5.219, 6.697], [0.397, 2.699, 6.689], [4.455, 2.186, 7.084], [5.073, 0.924, 6.247], [6.266, 2.977, 10.76], [-0.066, 3.976, 11.399], [5.297, 2.321, 8.483], [10.45, 8.149, 7.226], [1.056, 3.74, 7.798], [5.511, 8.28, 11.601], [9.045, 8.014, 8.056], [8.076, 9.159, 7.478], [1.184, 5.663, 24.794], [0.721, -0.038, 18.595], [8.18, 5.662, 24.79], [8.428, 8.618, 15.302], [6.85, 4.815, 14.223], [2.575, 1.37, 20.928], [8.495, 8.652, 17.225], [6.197, 0.185, 20.72], [8.173, 2.853, 24.85], [1.179, 0.412, 24.8], [-0.569, 1.704, 24.428], [-0.565, 0.45, 22.844], [4.955, 3.093, 19.64], [8.187, 9.542, 23.33], [8.185, 0.414, 24.802], [-0.57, 3.177, 23.042], [2.932, 6.952, 24.426], [6.249, 9.588, 19.111], [4.403, 6.868, 20.486], [4.682, 8.102, 24.853], [6.386, 5.932, 20.601], [4.678, 0.412, 24.786], [-0.408, 6.712, 20.843], [6.44, 0.445, 22.844], [1.183, 4.29, 23.323], [8.218, 4.249, 21.235], [1.035, 4.526, 21.249], [0.501, 1.823, 20.639], [2.895, 5.25, 20.569], [4.61, 9.516, 21.278], [8.178, 4.288, 23.324], [6.418, 5.699, 22.844], [7.938, 8.552, 19.093], [3.096, 8.448, 20.399], [7.329, 1.587, 17.077], [4.675, 4.292, 23.327], [1.184, 2.854, 24.851], [6.818, 6.87, 18.773], [1.182, 8.104, 24.852], [6.551, 7.136, 16.185], [1.459, 9.786, 21.198], [4.692, 1.601, 20.966], [6.437, 8.423, 23.041], [8.691, 0.391, 18.897], [4.677, 5.66, 24.805], [8.128, 9.931, 21.152], [2.92, 0.443, 22.839], [8.036, 7.079, 20.914], [4.683, 9.534, 23.323], [4.675, 2.852, 24.851], [1.716, 6.986, 20.697], [2.933, 8.419, 23.033], [-0.577, 8.459, 19.86], [2.927, 1.703, 24.42], [-0.656, 3.647, 20.304], [2.929, 3.167, 23.025], [4.799, 4.481, 21.197], [6.431, 6.952, 24.428], [-0.565, 8.423, 23.031], [-0.563, 5.7, 22.839], [6.425, 3.172, 23.032], [-0.366, 10.435, 20.391], [-0.565, 6.956, 24.422], [1.184, 9.54, 23.325], [2.936, 5.696, 22.842], [6.733, 5.492, 17.328], [3.093, 0.285, 19.315], [9.312, 4.466, 13.836], [6.428, 1.706, 24.422], [8.187, 8.102, 24.854], [2.565, 0.09, 16.846], [4.295, 8.283, 15.803], [7.94, 1.659, 18.427], [7.044, 1.688, 12.951], [8.205, 0.59, 12.882], [9.562, 1.301, 12.454], [6.748, 1.825, 19.509], [6.754, 10.314, 9.604], [8.51, 6.738, 14.422], [-0.574, 5.42, 19.431], [4.351, 2.842, 17.723], [5.563, 7.851, 15.185], [3.562, 5.008, 18.613], [1.06, 10.432, 13.649], [8.897, 2.831, 18.692], [5.012, 0.435, 16.241], [8.253, 5.27, 14.66], [6.373, 4.49, 19.109], [2.483, 8.628, 18.504], [4.993, 4.913, 16.591], [2.57, 4.084, 16.387], [10.333, 8.563, 14.884], [2.142, 10.122, 18.182], [2.895, 3.154, 20.132], [3.723, 4.237, 17.238], [6.43, 9.086, 14.779], [5.55, 6.915, 13.968]]}, "run_times": ["melt and quench of 2 cells with the learned potential PET-MAD, 64 runs (169 atoms): 2,009 to 7,471 s each on 4 vCPUs (AMD EPYC, Intel Xeon).", "r²SCAN relaxation, 128 runs (169 atoms): 152 to 1,384 s each on 16 vCPUs (AMD EPYC, Intel Xeon).", "HSE06 single point, 4 runs (169 atoms): 619 to 763 s each on 16 vCPUs (AMD EPYC)."]}